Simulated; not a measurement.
{"series": "CH3NCH* + O* → CH3NC* + OH*, on the clean faces of conductors", "what_changes": "the face", "about": "These values are gathered from the members' own records, and the series may have further members that aren't given here. A pair of members is compared in the methods that have both. The methods disagree on it if two put it in opposite orders, each by more than any stated margin, and it's otherwise too close to tell if one is within that margin. Signs are counted likewise. A percentage is null where the mean size is within the margin. Agreement between methods doesn't show that they're right.", "quantities": [{"quantity": "the reaction's energy, in eV", "methods_and_checks": ["Plane-wave PAW DFT. rev-vdW-DF2 made the structures and vibrations, from starts that learned potentials proposed, and r²SCAN+rVV10, optB88-vdW and RPBE are single points on those structures. optB88-vdW is close kin to rev-vdW-DF2, so their agreement shows little, and RPBE has no dispersion, so it binds large fragments too weakly. A star marks what is adsorbed. Each fragment is alone in its cell on a clean face, where a film that grows is crowded and rough. Energies are electronic, with no zero-point energy unless they say so. Against 9 binding energies of H, O and small molecules on Ru, Rh and Ir, derived from measurements, the mean absolute error was 0.33 eV (29% of the mean size) in rev-vdW-DF2, 0.49 (43%) in r²SCAN+rVV10, 0.33 (29%) in optB88-vdW and 0.29 (25%) in RPBE. In rev-vdW-DF2, all of them were too strong. RPBE's error is mostly that of NH₃ and two alkanes, which it binds too weakly or not at all. In rev-vdW-DF2, 7 differences between them of over 0.2 eV (0.61 on average) were 25% off, and 100% had the right sign. So rev-vdW-DF2 missed our pass mark (0.2 eV and 25%, with differences under 50% off and 85% right in sign). Trends between faces are barely tested. No measured case had a halogen, a precursor or a large ligand, or was on Mo or a compound."], "members": [{"member": "Cu(111)", "rev-vdW-DF2": -0.49, "r²SCAN+rVV10": -0.46, "optB88-vdW": -0.46, "RPBE": -0.63}, {"member": "Mo(111)", "rev-vdW-DF2": 0.23, "r²SCAN+rVV10": 0.22, "optB88-vdW": 0.22, "RPBE": -0.02}, {"member": "Mo(321)", "rev-vdW-DF2": 0.35, "r²SCAN+rVV10": 0.39, "optB88-vdW": 0.34, "RPBE": 0.23}, {"member": "Ni(111)", "rev-vdW-DF2": 0.02, "r²SCAN+rVV10": -0.03, "optB88-vdW": -0.01, "RPBE": -0.23}, {"member": "Ru(0001)", "rev-vdW-DF2": 0.79, "r²SCAN+rVV10": 0.79, "optB88-vdW": 0.8, "RPBE": 0.68}], "agreement": {"margin": 0.05, "all methods but RPBE": {"on_each_member's_sign": {"agree": 4, "disagree": 0, "too_close_to_tell": 1}, "on_each_pair's_order": {"agree": 10, "disagree": 0}}, "all methods": {"on_each_member's_sign": {"agree": 3, "disagree": 0, "too_close_to_tell": 2}, "on_each_pair's_order": {"agree": 10, "disagree": 0}}, "r²SCAN+rVV10 against rev-vdW-DF2": {"on_each_member's_sign": {"agree": 4, "disagree": 0, "too_close_to_tell": 1}, "on_each_pair's_order": {"agree": 10, "disagree": 0}, "mean_difference": 0.002, "mean_absolute_difference_as_percent_of_the_mean_size": 6.9, "mean_absolute_difference_in_changes_between_members_as_percent_of_their_mean_size": 7.6}, "optB88-vdW against rev-vdW-DF2": {"on_each_member's_sign": {"agree": 4, "disagree": 0, "too_close_to_tell": 1}, "on_each_pair's_order": {"agree": 10, "disagree": 0}, "mean_difference": -0.002, "mean_absolute_difference_as_percent_of_the_mean_size": 4.8, "mean_absolute_difference_in_changes_between_members_as_percent_of_their_mean_size": 4.8}, "RPBE against rev-vdW-DF2": {"on_each_member's_sign": {"agree": 3, "disagree": 0, "too_close_to_tell": 2}, "on_each_pair's_order": {"agree": 10, "disagree": 0}, "mean_difference": -0.174, "mean_absolute_difference_as_percent_of_the_mean_size": 46.3, "mean_absolute_difference_in_changes_between_members_as_percent_of_their_mean_size": 14.2}}}, {"quantity": "the barrier, as the rise from the reactants to the highest of them, the top and the products, in eV", "methods_and_checks": ["Plane-wave PAW DFT. rev-vdW-DF2 made the structures and vibrations, from starts that learned potentials proposed, and r²SCAN+rVV10, optB88-vdW and RPBE are single points on those structures. optB88-vdW is close kin to rev-vdW-DF2, so their agreement shows little, and RPBE has no dispersion, so it binds large fragments too weakly. A star marks what is adsorbed. Each fragment is alone in its cell on a clean face, where a film that grows is crowded and rough. Energies are electronic, with no zero-point energy unless they say so. Against 15 barriers of small molecules on Ru, Rh, Ir and NiAl, derived from measurements (three are those of functionals that match molecular beams, one of them RPBE), the mean absolute error was 0.41 eV (46% of the mean size) in rev-vdW-DF2, 0.50 (55%) in r²SCAN+rVV10, 0.35 (39%) in optB88-vdW and 0.16 (18%) in RPBE. On average rev-vdW-DF2 put the 7 from the gas 0.56 eV (77%) too low, the 5 splittings on the surface 0.29 eV (31%) too low and the 3 recombinations 0.28 eV (22%) too high. In rev-vdW-DF2, 29 differences between them of over 0.2 eV (0.87 on average) were 58% off, and 86% had the right sign. So rev-vdW-DF2 missed our pass mark (0.2 eV and 25%, with differences under 50% off and 85% right in sign). RPBE met it. Trends between faces are barely tested. No measured case had a halogen, a precursor or a large ligand, or was on Mo or a silicide."], "members": [{"member": "Cu(111)", "rev-vdW-DF2": 0.64, "r²SCAN+rVV10": 0.85, "optB88-vdW": 0.62, "RPBE": 0.45}, {"member": "Mo(111)", "rev-vdW-DF2": 0.77, "r²SCAN+rVV10": 0.84, "optB88-vdW": 0.79, "RPBE": 0.55}, {"member": "Mo(321)", "rev-vdW-DF2": 1.35, "r²SCAN+rVV10": 1.49, "optB88-vdW": 1.38, "RPBE": 1.38}, {"member": "Ni(111)", "rev-vdW-DF2": 1.36, "r²SCAN+rVV10": 1.34, "optB88-vdW": 1.37, "RPBE": 1.29}, {"member": "Ru(0001)", "rev-vdW-DF2": 1.91, "r²SCAN+rVV10": 2.03, "optB88-vdW": 1.95, "RPBE": 1.83}], "agreement": {"margin": 0.05, "all methods but RPBE": {"on_each_member's_sign": {"agree": 5, "disagree": 0}, "on_each_pair's_order": {"agree": 8, "disagree": 0, "too_close_to_tell": 2}}, "all methods": {"on_each_member's_sign": {"agree": 5, "disagree": 0}, "on_each_pair's_order": {"agree": 8, "disagree": 0, "too_close_to_tell": 2}}, "r²SCAN+rVV10 against rev-vdW-DF2": {"on_each_member's_sign": {"agree": 5, "disagree": 0}, "on_each_pair's_order": {"agree": 8, "disagree": 0, "too_close_to_tell": 2}, "mean_difference": 0.104, "mean_absolute_difference_as_percent_of_the_mean_size": 9.3, "mean_absolute_difference_in_changes_between_members_as_percent_of_their_mean_size": 16.9}, "optB88-vdW against rev-vdW-DF2": {"on_each_member's_sign": {"agree": 5, "disagree": 0}, "on_each_pair's_order": {"agree": 9, "disagree": 0, "too_close_to_tell": 1}, "mean_difference": 0.016, "mean_absolute_difference_as_percent_of_the_mean_size": 2.0, "mean_absolute_difference_in_changes_between_members_as_percent_of_their_mean_size": 4.5}, "RPBE against rev-vdW-DF2": {"on_each_member's_sign": {"agree": 5, "disagree": 0}, "on_each_pair's_order": {"agree": 9, "disagree": 0, "too_close_to_tell": 1}, "mean_difference": -0.106, "mean_absolute_difference_as_percent_of_the_mean_size": 9.8, "mean_absolute_difference_in_changes_between_members_as_percent_of_their_mean_size": 19.8}}}]}